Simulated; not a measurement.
{"formula": "Sr3MgGe2O8", "space_group": "P-3m1", "property": "electric field gradients and quadrupole couplings", "method": {"name": "r²SCAN", "program": "dft", "known_error": "In our tests on 74 crystals, 83 quadrupole couplings of various elements lay typically 10% from the measured ones, and within 25% four times in five, though small ones can be far off."}, "notes": ["The gradients are for atoms at rest. Vzz is the tensor's principal value of largest size. A coupling is the size of eQVzz/h, for the isotope's tabulated quadrupole moment Q (Stone, IAEA, INDC(NDS)-0833, 2021). A site's number counts its element's sites in the structure's order.", "The remaining notes are on the crystal's structure and ground state.", "The gap in r²SCAN is typically 20 to 30% too narrow, by our tests."], "caution": "The crystal's structure or ground state is in some doubt; see the notes after the results.", "structure": {"cell": {"a": 5.572, "c": 7.047}, "sites": [["Sr", "1a", 0, 0, 0], ["Sr", "2d", "1/3", "2/3", 0.354], ["Mg", "1b", 0, 0, 0.5], ["Ge", "2d", "1/3", "2/3", 0.7865], ["O", "2d", "1/3", "2/3", 0.0288], ["O", "6i", 0.1674, 0.8326, 0.6825]], "relaxed_in": "r²SCAN", "starting_structure": "a calculated one from the Alexandria database"}, "values": {"sites": {"Sr1": {"Vzz_1e21_V_per_m2": -8.77, "asymmetry": 0.0, "isotope": "87Sr", "quadrupole_coupling_size_MHz": 64.7, "highest_NQR_line_MHz": 10.8}, "Sr2": {"Vzz_1e21_V_per_m2": -5.78, "asymmetry": 0.0, "isotope": "87Sr", "quadrupole_coupling_size_MHz": 42.6, "highest_NQR_line_MHz": 7.1}, "Mg": {"Vzz_1e21_V_per_m2": -0.55, "asymmetry": 0.0, "Vzz_axis": "along c", "isotope": "25Mg", "quadrupole_coupling_size_MHz": 2.63, "highest_NQR_line_MHz": 0.788}, "Ge": {"Vzz_1e21_V_per_m2": -7.34, "asymmetry": 0.0, "isotope": "73Ge", "quadrupole_coupling_size_MHz": 34.8, "highest_NQR_line_MHz": 5.8}, "O1": {"Vzz_1e21_V_per_m2": 8.27, "asymmetry": 0.0, "isotope": "17O", "quadrupole_coupling_size_MHz": 5.12, "highest_NQR_line_MHz": 1.54}, "O2": {"Vzz_1e21_V_per_m2": 7.49, "asymmetry": 0.02, "isotope": "17O", "quadrupole_coupling_size_MHz": 4.64, "highest_NQR_line_MHz": 1.39}}}, "ground_state": {"method": "r²SCAN", "program": "dft", "energy_above_hull_meV_per_atom": 19, "magnetic_order": "none"}, "notes_on_the_results": {"notes": ["The remaining notes are on the crystal's structure and ground state.", "Another structure of this formula, one built by analogy with a form of Sr₃MgSi₂O₈, in space group C2/c, lies 19 meV per atom below the crystal."]}, "run_times": {"this_property": ["r²SCAN single point with electric field gradients (14 atoms, 288 k-points): 11 s on 4 vCPUs (AMD EPYC)."]}}